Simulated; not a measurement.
{"formula": "Hf3NbMn4", "space_group": "Pmmm", "property": "plasma frequency and Fermi velocity", "method": {"name": "r²SCAN", "program": "The DFT code and BoltzTraP2 26.3.1", "known_error": "In our tests on 28 metals, its plasma frequencies missed the measured ones by 13% in the median and were mostly too high, most of all in the magnets Fe and FeSn, at 1.7 and 2.6 times the measured."}, "notes": ["BoltzTraP2 interpolated the bands from 632 irreducible k-points. The sums over the Fermi surface are at 300 K, without spin–orbit coupling. The plasma frequency is Drude's, unscreened. All electrons are taken to have one mean free path λ, which isn't calculated. Correlations that make electrons heavier are left out.", "These are the figures of the magnetic order that is given, and can change much with that order.", "The remaining notes are on the crystal's structure and ground state.", "r²SCAN can give a metal moments that are too large, or that the real one lacks, and can choose the wrong order.", "r²SCAN's large moments on Mn made several metals' volumes over 5% too large in our tests."], "caution": "The crystal's structure or ground state is in some doubt; see the notes after the results.", "structure": {"cell": {"a": 3.214, "b": 4.564, "c": 9.069}, "sites": [["Hf", "1a", 0, 0, 0], ["Hf", "2r", 0, 0.5, 0.2359], ["Nb", "1c", 0, 0, 0.5], ["Mn", "1f", 0.5, 0.5, 0], ["Mn", "1h", 0.5, 0.5, 0.5], ["Mn", "2s", 0.5, 0, 0.2721]], "relaxed_in": "r²SCAN", "starting_structure": "a calculated one from the Alexandria database"}, "values": {"plasma_frequency_eV": 4.13, "rms_fermi_velocity_1e5_m_per_s": 3.61, "resistivity_times_mean_free_path_1e-16_ohm_m2": 11.5, "lowest_plasma_frequency_eV": 3.7, "highest_plasma_frequency_eV": 4.44, "resistivity_times_mean_free_path_along_best_axis_1e-16_ohm_m2": 9.35, "resistivity_times_mean_free_path_along_worst_axis_1e-16_ohm_m2": 15.0, "spin_polarisation_of_current_percent": 20}, "ground_state": {"method": "r²SCAN", "program": "dft", "energy_above_hull_meV_per_atom": 158, "magnetic_order": "ferrimagnetic", "kind_of_order_is_decided_in_this_method": false}, "notes_on_the_results": {"notes": ["The plasma frequency is 4.44 eV along a, 4.20 along b and 3.70 along c, with a root mean square of 4.13.", "The resistivity times λ is 9.35 × 10⁻¹⁶ Ω m² along a, 11.4 along b and 15.0 along c, with a harmonic mean of 11.5.", "The mean plasma frequency is 3.20 eV for the majority spin and 2.61 eV for the minority spin, which add in squares. In these sums the two spins have 0.30 and 0.53 states per eV and atom, with root-mean-square velocities of 4.63 and 2.86 × 10⁵ m/s. With one relaxation time, the current's spin polarisation is 20%, in favour of the majority spin.", "The remaining notes are on the crystal's structure and ground state.", "The magnetic order is undecided, since the lowest states are too close to rank with confidence."]}, "run_times": {"this_property": ["r²SCAN single point with band energies, 5 runs (8 atoms, 640 k-points, spin-polarised): from 33 s (bands at 264 k-points) to 71 s (bands at 320 k-points) on 16 vCPUs (Intel Xeon), summing to 4.1 min.", "BoltzTraP2, band interpolation and Boltzmann transport, 3 runs (8 atoms): from 7 s (17 bands, 112 irreducible k-points) to 9 s (17 bands, 632 irreducible k-points) on 4 vCPUs (Intel Xeon), summing to 23 s.", "Together these used 68 vCPU-minutes."]}}